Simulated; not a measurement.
{"formula": "MoPd5Cu4", "space_group": "P4/mmm", "property": "orbital make-up of the electronic states", "method": {"name": "r²SCAN, with Löwdin's projections of the states", "program": "our DFT code", "known_error": "In our tests on 61 crystals, our DFT code and VASP agreed within 0.05 eV on a centre and 1 point on a share nine times in ten, but another choice of orbitals often changes a share by 10 to 60% of itself, and typically moves a centre by 0.1 eV, or by 0.3 for an early metal's d and 0.7 for a metal's p."}, "notes": ["Our DFT code projects the states on free atoms' orbitals, made orthogonal by Löwdin's method, and our own script averages over energy, so counts and shares are approximate.", "A shell's centre is the mean energy of the middle 80% of its filled states, over all its element's atoms, and its marks are the means around their 10% and 90% points. Its count includes its share of the bonds, so a formally empty shell has one too.", "Energies are from the Fermi level, and states are counted down to −12 eV, or −17 for Mo 4d. A shell may have gaps between its marks, so its centre is a mean and needn't be a level. Weight in a distant band can pull a mark far out, and the centre too.", "Densities of states are of both spins, and are converged to about 5%, except beside narrow peaks and in dips. Those at the Fermi level are averaged over about 0.1 eV, so beside a steep edge they take in its tail.", "The rest of the states lies in shells that aren't named, such as most elements' outer s, or in no orbital, as between the atoms. Most metals' empty p shells aren't projected on, so their neighbours' counts and shares take in part of that weight."], "structure": {"cell": {"a": 2.782, "c": 17.555}, "sites": [["Mo", "1a", 0, 0, 0], ["Pd", "1d", 0.5, 0.5, 0.5], ["Pd", "2h", 0.5, 0.5, 0.109], ["Pd", "2h", 0.5, 0.5, 0.3058], ["Cu", "2g", 0, 0, 0.2095], ["Cu", "2g", 0, 0, 0.403]], "relaxed_in": "r²SCAN", "starting_structure": "a calculated one from the Alexandria database"}, "values": {"filled_shells": {"Mo 4d": {"electrons_per_atom": 5.1, "centre_eV": -2.62, "lower_mark_eV": -5.2, "upper_mark_eV": -0.4}, "Pd 4d": {"electrons_per_atom": 9.4, "centre_eV": -2.91, "lower_mark_eV": -4.9, "upper_mark_eV": -0.7}, "Cu 3d": {"electrons_per_atom": 9.8, "centre_eV": -2.16, "lower_mark_eV": -3.9, "upper_mark_eV": -0.9}}, "states_at_the_fermi_level_per_eV_per_atom": 0.53, "mean_states_per_eV_per_atom_in_ranges_from_the_fermi_level": {"−1.5 to 0 eV": 1.63, "−0.3 to 0 eV": 0.71, "0 to 0.3 eV": 0.43, "0 to 1.5 eV": 0.37}, "shares_at_the_fermi_level_percent": {"Pd 4d": 39, "Mo 4d": 22, "Cu 3d": 17, "the rest": 22}, "states_at_the_fermi_level_per_eV_per_atom_of_its_element": {"Mo 4d": 1.17, "Pd 4d": 0.42, "Cu 3d": 0.22}}, "ground_state": {"method": "r²SCAN", "program": "our DFT code", "energy_above_hull_meV_per_atom": 17, "magnetic_order": "none"}, "notes_on_the_results": {"notes": ["Within 1.5 eV of the Fermi level the density of states, per eV and atom and averaged over about 0.1 eV, is highest (2.39) at −1.20 eV. Within 1.5 eV of the Fermi level it is lowest (0.32) at +0.70 eV."]}, "run_times": {"this_property": ["Our DFT code, r²SCAN single point with density of states (10 atoms, 507 k-points, 2,304-point k-mesh for the density of states): 19 s on 16 vCPUs (AMD EPYC)."]}}